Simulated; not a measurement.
{"formula": "Sc5MnIr6", "space_group": "Immm", "property": "electric field gradients and quadrupole couplings", "method": {"name": "r²SCAN", "program": "dft", "known_error": "These runs use the DFT code's usual PAW data, as the ground state did."}, "notes": ["The gradients are for atoms at rest. Vzz is the tensor's principal value of largest size. A coupling is the size of eQVzz/h, for the isotope's tabulated quadrupole moment Q (Stone, IAEA, INDC(NDS)-0833, 2021). A site's number counts its element's sites in the structure's order.", "Spin–orbit coupling is left out, which can move the gradients at and beside Ir. In our tests it moved some heavy elements' by next to nothing, and Bi's in Bi₂Se₃ by over half.", "The gradients are those of the magnetic state, whose order, uneven filling of the orbitals or slight distortion can give a site a gradient or an asymmetry that the structure's symmetry forbids. Where it makes a site's atoms differ, the largest is given. An NQR line leaves out the hyperfine field of that order, which would split it.", "The remaining notes are on the crystal's structure and ground state.", "r²SCAN can give a metal moments that are too large, or that the real one lacks, and can choose the wrong order."], "caution": "Some of these results are doubtful; see the notes after them.", "values": {"sites": {"Sc1": {"Vzz_1e21_V_per_m2": -0.7, "asymmetry": 0.9, "isotope": "45Sc", "quadrupole_coupling_size_MHz": 3.73, "highest_NQR_line_MHz": 0.731}, "Sc2": {"Vzz_1e21_V_per_m2": 0.24, "asymmetry": 0.72, "isotope": "45Sc", "quadrupole_coupling_size_MHz": 1.25, "highest_NQR_line_MHz": 0.254}, "Sc3": {"Vzz_1e21_V_per_m2": 0.05, "asymmetry": 0.86, "isotope": "45Sc", "quadrupole_coupling_size_MHz": 0.287, "highest_NQR_line_MHz": 0.057}, "Mn": {"Vzz_1e21_V_per_m2": 0.17, "asymmetry": 0.56, "isotope": "55Mn", "quadrupole_coupling_size_MHz": 1.35, "highest_NQR_line_MHz": 0.384}, "Ir1": {"Vzz_1e21_V_per_m2": 8.32, "asymmetry": 0.82, "Vzz_axis": "along c", "isotope": "191Ir", "quadrupole_coupling_size_MHz": 164, "highest_NQR_line_MHz": 90.8}, "Ir2": {"Vzz_1e21_V_per_m2": -7.53, "asymmetry": 0.24, "Vzz_axis": "along its bonds to Mn and Sc", "isotope": "191Ir", "quadrupole_coupling_size_MHz": 149, "highest_NQR_line_MHz": 75.0}}}, "structure": {"cell": {"a": 4.5, "b": 6.387, "c": 13.487}, "sites": [["Sc", "2a", 0, 0, 0], ["Sc", "4i", 0, 0, 0.3376], ["Sc", "4j", 0.5, 0, 0.1674], ["Mn", "2d", 0.5, 0, 0.5], ["Ir", "4h", 0, 0.2496, 0.5], ["Ir", "8l", 0, 0.251, 0.1661]], "relaxed_in": "r²SCAN", "starting_structure": "a calculated one from the Alexandria database"}, "ground_state": {"method": "r²SCAN", "program": "dft", "energy_above_hull_meV_per_atom": 20, "magnetic_order": "ferromagnetic"}, "notes_on_the_results": {"notes": ["By Löwdin's projections in the DFT code, Ir1's d orbitals hold 8.16 electrons, and dxy + dx²−y² − (dxz + dyz)/2 − dz² is +0.02, with z along the axis of Vzz; Ir2's d orbitals hold 8.14 electrons, and dxy + dx²−y² − (dxz + dyz)/2 − dz² is −0.02, with z along the axis of Vzz. These counts move charge from anions to cations, so they compare only between sites with like neighbours, and to about 0.03 electron. A positive imbalance makes Vzz more positive, but uneven p orbitals, which aren't counted, often outweigh it.", "The gradient at Ir1 and Ir2 is less sure than the known error says.", "At Sc1, Sc2, Sc3 and Mn, a coarser mesh of k-points may change the gradient by up to a quarter, or by 0.04 × 10²¹ V/m² where it is small.", "Where the asymmetry is near 1, Vzz's sign and axis say little."]}, "run_times": {"this_property": ["r²SCAN single point with electric field gradients (12 atoms, 960 k-points, spin-polarised): 73 s on 16 vCPUs (Intel Xeon).", "r²SCAN single point with electric field gradients on a coarser k-mesh as a check (12 atoms, 480 k-points, spin-polarised): 3.9 min on 4 vCPUs (Intel Xeon).", "r²SCAN single point (12 atoms, 480 k-points, spin-polarised): 62 s on 16 vCPUs (Intel Xeon).", "Together these used 52 vCPU-minutes."]}}